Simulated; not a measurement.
{"formula": "Mg2C3", "space_group": "C2/m", "property": "electric field gradients and quadrupole couplings", "method": {"name": "r²SCAN", "program": "dft", "known_error": "In our tests on 74 crystals, 83 quadrupole couplings of various elements lay typically 10% from the measured ones, and within 25% four times in five, though small ones can be far off."}, "notes": ["The gradients are for atoms at rest. Vzz is the tensor's principal value of largest size. A coupling is the size of eQVzz/h, for the isotope's tabulated quadrupole moment Q (Stone, IAEA, INDC(NDS)-0833, 2021). A site's number counts its element's sites in the structure's order.", "The remaining notes are on the crystal's structure and ground state.", "The gap in r²SCAN is typically 20 to 30% too narrow, by our tests."], "caution": "The crystal's structure or ground state is in some doubt; see the notes after the results.", "values": {"sites": {"Mg": {"Vzz_1e21_V_per_m2": 0.78, "asymmetry": 0.45, "Vzz_axis": "at 25° to its shortest bond (to C)", "isotope": "25Mg", "quadrupole_coupling_size_MHz": 3.75, "highest_NQR_line_MHz": 1.09}, "C1": {"Vzz_1e21_V_per_m2": -4.64, "asymmetry": 0.1}, "C2": {"Vzz_1e21_V_per_m2": 0.94, "asymmetry": 0.63}}}, "structure": {"cell": {"a": 4.773, "b": 4.678, "c": 5.011, "beta": 104.31}, "sites": [["Mg", "4i", 0.3082, 0, 0.6984], ["C", "2a", 0, 0, 0], ["C", "4i", 0.1957, 0, 0.2386]], "relaxed_in": "r²SCAN", "starting_structure": "a calculated one from the Materials Cloud three-dimensional crystals database, as copied in the data set Massive Atomic Diversity"}, "ground_state": {"method": "r²SCAN", "program": "dft", "energy_above_hull_meV_per_atom": 112, "magnetic_order": "none"}, "notes_on_the_results": {"notes": ["The remaining notes are on the crystal's structure and ground state.", "Another structure of this formula, one from the Materials Project in space group Pnnm, lies 53 meV per atom below the crystal."]}, "run_times": {"this_property": ["r²SCAN single point with electric field gradients (5 atoms, 720 k-points): 5 s on 4 vCPUs (Intel Xeon)."]}}